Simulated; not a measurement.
{"formula": "CsCl", "space_group": "Pm-3m", "property": "band gap under pressure", "method": {"name": "r²SCAN+rVV10, from cells of slightly less and more volume with the shape and atoms relaxed, at 0 K", "program": "dft", "known_error": "In our tests of r²SCAN on nine mostly stiff crystals without moments, the gap's dE/d ln V was on average 1.0 eV from the measured one and its dE/dP 7 meV per GPa, though a soft crystal's error per GPa can be many times that."}, "notes": ["The remaining notes are on the crystal's structure and ground state.", "The gap of a halide in r²SCAN+rVV10 is typically 25 to 35% too narrow, by our tests."], "structure": {"cell": {"a": 4.085}, "sites": [["Cs", "1a", 0, 0, 0], ["Cl", "1b", 0.5, 0.5, 0.5]], "relaxed_in": "r²SCAN+rVV10", "starting_structure": "a measured one from the Crystallography Open Database"}, "values": {"gap_slope_with_pressure_meV_per_GPa": -50.5, "gap_slope_with_log_volume_eV": 1.07, "least_direct_gap_slope_with_log_volume_eV": 1.07, "hydrostatic_bulk_modulus_GPa": 21.2}, "measured": ["The measured bulk modulus is 18.2 GPa, at room temperature, from an average of tabulated values (assessed by Solovyeva and von Lilienfeld, arXiv:1605.08080, 2016).", "Crystals usually soften as they warm, so a modulus that is measured at room temperature tends to lie below the true one at 0 K.", "Measured: bulk modulus 18 GPa (static compression).", "Measured: bulk modulus 17.4 GPa (shock wave)."], "ground_state": {"method": "r²SCAN+rVV10", "program": "dft", "energy_above_hull_meV_per_atom": 0, "band_gap_eV": 5.81, "magnetic_order": "none"}, "notes_on_the_results": {"notes": ["With 2% less and more volume (steps of 0.02 in ln V), and the shape and atoms relaxed, the pressure changes by +0.45 and −0.40 GPa, which is a bulk modulus of 21.2 GPa.", "The r²SCAN+rVV10 gap changes by −23 meV when squeezed and by +20 meV when stretched, so dE/d ln V is 1.07 eV and dE/dP is −50.5 meV per GPa.", "The gap stays direct, so the least direct gap has nearly the same slope."]}, "run_times": {"this_property": ["r²SCAN+rVV10 relaxation in a fixed cell, 3 runs (2 atoms, 9×9×9 k-mesh, 1 step): 5 s each on 4 vCPUs (AMD EPYC), summing to 15 s.", "r²SCAN+rVV10 single point with band energies, 3 runs (2 atoms, 128 k-points, bands at 19 k-points): 5 s each on 4 vCPUs (AMD EPYC), summing to 15 s.", "Together these used 2.0 vCPU-minutes."]}}